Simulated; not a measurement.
{"formula": "CaZn11Ge", "space_group": "C2/m", "property": "relaxed structure and formation energy", "method": {"name": "r²SCAN", "program": "dft", "known_error": "On alloys and other crystals with few anions or none in our tests, it missed measured formation enthalpies by 0.05 eV per atom and volumes by 1.5% on average. Its competing phases and elements may have used any of our builds. Put on one zero, their energies agreed within 0.13 meV per atom in nine of ten, but about one magnetic run in fifty ended in another state."}, "notes": ["A learned potential took the relaxation's first steps, and DFT finished it. No distortion of lower symmetry was looked for, except any that an order of spins or orbitals brings, so the crystal may be unstable against one.", "The hull is built from a list of measured and predicted phases of these elements, in the same method. Most of those were relaxed by a learned potential and then loosely by DFT, which in a few left the potential's cell as it was.", "The states at the Fermi level are averaged over about 0.1 eV.", "A label such as Zn1 counts that element's sites, in the structure's order.", "The formation energy is relative to fcc Ca, hcp Zn and diamond Ge.", "Our list of phases has no other structure of this formula, so none was compared."], "structure": {"cell": {"a": 5.287, "b": 12.499, "c": 6.754, "beta": 113.06}, "sites": [["Ca", "2a", 0, 0, 0], ["Zn", "2d", 0, 0.5, 0.5], ["Zn", "4e", 0.25, 0.25, 0], ["Zn", "8j", 0.1003, 0.3891, 0.2165], ["Zn", "8j", 0.205, 0.1809, 0.3546], ["Ge", "2c", 0, 0, 0.5]], "relaxed_in": "r²SCAN", "before_relaxation": {"source": "a calculated one from the Alexandria database", "space_group": "C2/m", "cell": {"a": 5.338, "b": 12.667, "c": 6.892, "beta": 112.63}, "sites": [["Ca", "2a", 0, 0, 0], ["Zn", "2d", 0, 0.5, 0.5], ["Zn", "4e", 0.25, 0.25, 0], ["Zn", "8j", 0.0974, 0.3907, 0.2132], ["Zn", "8j", 0.1935, 0.1814, 0.3525], ["Ge", "2c", 0, 0, 0.5]]}}, "values": {"formation_energy_eV_per_atom": -0.096, "energy_above_hull_meV_per_atom": 102, "cohesive_energy_eV_per_atom": 1.8, "band_gap_eV": 0.0, "states_at_fermi_level_per_eV_per_atom": 0.24, "unenhanced_sommerfeld_coefficient_mJ_per_K2_per_mol_of_atoms": 0.56, "density_g_per_cm3": 6.73, "volume_Å3_per_atom": 15.79, "magnetic_order": "none", "dimensions_of_bonding": 3, "is_polar": false, "nearest_neighbours_Å": {"Zn–Zn": 2.52, "Zn–Ge": 2.62, "Ca–Zn": 3.16}, "neighbours": {"Ca": "18 Zn at 3.16 to 3.39 Å and 2 Ge at 3.38 Å", "Zn1": "8 Zn (4 at 2.58 and 4 at 2.70 Å), 2 Ge at 2.64 Å and 2 Ca at 3.38 Å [icosahedron]", "Zn2": "10 Zn at 2.54 to 2.78 Å and 2 Ca at 3.39 Å [icosahedron]", "Zn3": "9 Zn at 2.54 to 3.08 Å, 1 Ge at 2.62 Å and 2 Ca at 3.24 and 3.31 Å [distorted icosahedron]", "Zn4": "11 Zn at 2.52 to 3.16 Å, 1 Ge at 2.84 Å and 1 Ca at 3.16 Å", "Ge": "10 Zn (4 at 2.62, 2 at 2.64 and 4 at 2.84 Å) and 2 Ca at 3.38 Å [icosahedron]"}, "lowest_mixture_of_other_formulas": [{"formula": "Ca4Zn51", "space_group": "R-3", "share_of_atoms": 0.868, "formation_energy_eV_per_atom": -0.196, "structure_is_from": "the Materials Project"}, {"formula": "Ca2Zn6Ge3", "space_group": "P-62m", "share_of_atoms": 0.076, "formation_energy_eV_per_atom": -0.373, "structure_is_from": "OQMD"}, {"formula": "Ge", "share_of_atoms": 0.056}], "energy_above_that_mixture_meV_per_atom": 102}, "notes_on_the_results": {"notes": ["No lower state came from starting with parallel spins."]}, "run_times": {"relaxation_and_ground_state": ["The learned potential PET-MAD, first guess at the structure, which DFT may not use (13 atoms): 13 s on 4 vCPUs (AMD EPYC).", "r²SCAN single point, 2 runs (13 atoms): 27 s (48 k-points, spin-polarised) and 27 s (192 k-points, light settings) on 4 vCPUs (Intel Xeon).", "r²SCAN single point, 3 runs (13 atoms): from 13 s (192 k-points, spin-polarised, light settings) to 15 s (450 k-points) on 16 vCPUs (Intel Xeon), summing to 42 s.", "r²SCAN relaxation, 2 runs (13 atoms): 23 s (240 k-points, 5 steps) and 49 s (450 k-points, 4 steps) on 16 vCPUs (Intel Xeon).", "r²SCAN single point with band energies (13 atoms, 240 k-points, bands at 338 k-points): 26 s on 16 vCPUs (Intel Xeon).", "Together these used 42 vCPU-minutes."]}}